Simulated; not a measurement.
{"material": "amorphous HfO₂ on Si", "family": "amorphous insulators on silicon, germanium and other cubic channels", "design": {"channel": "Si", "host": "Hf", "guest": null, "share": 0.5, "nitrogen": 0}, "what": "one periodic stack of amorphous HfO₂ and Si(001), with two interfaces", "formula": "Hf37O90Si88", "method": "A stack is periodic, with two abrupt interfaces on Si(001), and has no native oxide, interlayer, hydrogen or fixed charge. The insulator has just enough extra anions to take the electrons of the faces' cut bonds. The insulator was melted and quenched between the faces by the learned potential PET-MAD, with every mass set to 25 u, under restraints that keep the channel whole, its back bonds free of anions, the anions apart and the film unpolarised. Then r²SCAN relaxed it for up to about eight steps at one k-point, with the channel's inner planes held, and lined up the two sides by the potentials at their atoms. The insulator's edges are medians over 6 cells of the glass alone, which PET-MAD quenched and r²SCAN relaxed. They are from PBE0 with 1/ε∞ of exact exchange, in one snapshot of PET-MAD's zero-point and 300 K vibrations. The channel's edges are HSE06's at r²SCAN's lattice, with the valence edge raised as spin–orbit coupling raises r²SCAN's. The code is our DFT code, but for the channel's lattice and spin–orbit shift and the glass's ε∞, which are VASP's.", "check_against_measurements": {"summary": "This method failed its check, against internal photoemission from one group on 12 channels and photoemission from seven groups on silicon. Between channels, a change in the insulator's conduction edge over the channel's valence edge was 0.68 eV off (root mean square), where 0.5 was allowed and predicting no change gives 0.70. A change of insulator was 0.69 eV off for electrons, against 0.64, and 0.87 for holes, against 0.92. Without silica, both were about twice as far off as predicting no change. Against internal photoemission, the conduction edges of insulators other than silica lay 0.5 eV too low on silicon, on average, and 0.5 eV too high on germanium. Barriers for holes were 0.7 eV too high on average, and Al₂O₃'s and HfO₂'s on silicon 0.9 to 2.3 eV too high. Nine of the alloy channels weren't compared, SiGe among them. The channel's gap, which the barrier for electrons subtracts, is unchecked, as are the density, the permittivity and the bonds.", "properties": {}}, "caveats": ["The potential feels no long-range field, and it sets where the ions near the interface end up, and so the interface's dipole. Melting eight pairs again in r²SCAN moved their mean barriers by up to 0.7 eV, and the standard errors leave that out.", "A stack has a gap if r²SCAN gives it over 0.3 eV at its one k-point. The others are averaged in, and the mean is unsound if they are the majority.", "By our own rule, a cell is partly crystallised if its cations' strongest Bragg peak is over half a perfect crystal's. Glassy ones have 0.15 to 0.4 of it, and some lie between.", "The hybrid's gaps of these glasses can miss those of real films by about 2 eV either way. Silica's is 9.9 eV against a measured 8.9 (Afanas'ev and Stesmans, 2000)."], "against_photoemission": "In this design's mean, the insulator's conduction edge over the channel's valence edge is 0.30 eV below the median of 3 series of measurements (whose values span 0.1 eV), and the barrier for holes is 0.92 eV above the median of 6 series of measurements (whose values span 0.6 eV).", "this_stack": {"electron_barrier_ev": 2.119, "hole_barrier_ev": 2.997, "r2scan_gap_at_one_k_point_ev": 1.085}, "mean_of_all_stacks": {"electron_barrier_ev": 1.608, "hole_barrier_ev": 3.508, "percent_with_a_gap": 100.0}, "partly_crystallised": false, "strongest_bragg_peak_of_the_cations": 0.37, "mean_atom_of_the_channel_faces": {"bonds_to_insulator_anions": 2.062, "bonds_to_insulator_cations": 0.0, "bonds_along_the_face": 0.0, "share_with_under_four_bonds": 0.0}, "largest_force_left_ev_angstrom": 0.057, "quench_ps": 13.8, "structure_from_learned_potential": {"lattice_angstrom": [[10.88, 0.0, 0.0], [0.0, 10.88, 0.0], [0.0, 0.0, 30.08]], "sites_fractional": [["Si", 0.012, 0.0207, 0.4544], ["Si", 0.2259, 0.2213, 0.455], ["Si", 0.9672, 0.4609, 0.4536], ["Si", 0.2616, 0.7734, 0.4508], ["Si", 0.4746, 0.9821, 0.456], ["Si", 0.7613, 0.2557, 0.4528], ["Si", 0.5236, 0.5183, 0.4493], ["Si", 0.729, 0.7217, 0.4521], ["Si", 0.1209, 0.367, 0.4094], ["Si", 0.372, 0.1227, 0.4086], ["Si", 0.1176, 0.8773, 0.4076], ["Si", 0.3733, 0.6269, 0.4082], ["Si", 0.6263, 0.3706, 0.4064], ["Si", 0.8741, 0.1234, 0.4067], ["Si", 0.622, 0.8739, 0.411], ["Si", 0.8727, 0.6152, 0.4081], ["Si", 0.9991, 0.2475, 0.3614], ["Si", 0.2478, 0.9987, 0.362], ["Si", 0.9968, 0.7461, 0.3632], ["Si", 0.2465, 0.4979, 0.3641], ["Si", 0.4973, 0.2477, 0.3627], ["Si", 0.7467, 0.9973, 0.3635], ["Si", 0.4992, 0.7513, 0.3625], ["Si", 0.7486, 0.4969, 0.3609], ["Si", 0.125, 0.125, 0.3165], ["Si", 0.375, 0.375, 0.3165], ["Si", 0.125, 0.625, 0.3165], ["Si", 0.375, 0.875, 0.3165], ["Si", 0.625, 0.125, 0.3165], ["Si", 0.875, 0.375, 0.3165], ["Si", 0.625, 0.625, 0.3165], ["Si", 0.875, 0.875, 0.3165], ["Si", 0.0, 0.0, 0.2713], ["Si", 0.25, 0.25, 0.2713], ["Si", 0.0, 0.5, 0.2713], ["Si", 0.25, 0.75, 0.2713], ["Si", 0.5, 0.0, 0.2713], ["Si", 0.75, 0.25, 0.2713], ["Si", 0.5, 0.5, 0.2713], ["Si", 0.75, 0.75, 0.2713], ["Si", 0.125, 0.375, 0.2261], ["Si", 0.375, 0.125, 0.2261], ["Si", 0.125, 0.875, 0.2261], ["Si", 0.375, 0.625, 0.2261], ["Si", 0.625, 0.375, 0.2261], ["Si", 0.875, 0.125, 0.2261], ["Si", 0.625, 0.875, 0.2261], ["Si", 0.875, 0.625, 0.2261], ["Si", 0.0, 0.25, 0.1808], ["Si", 0.25, 0.0, 0.1808], ["Si", 0.0, 0.75, 0.1808], ["Si", 0.25, 0.5, 0.1808], ["Si", 0.5, 0.25, 0.1808], ["Si", 0.75, 0.0, 0.1808], ["Si", 0.5, 0.75, 0.1808], ["Si", 0.75, 0.5, 0.1808], ["Si", 0.125, 0.125, 0.1356], ["Si", 0.375, 0.375, 0.1356], ["Si", 0.125, 0.625, 0.1356], ["Si", 0.375, 0.875, 0.1356], ["Si", 0.625, 0.125, 0.1356], ["Si", 0.875, 0.375, 0.1356], ["Si", 0.625, 0.625, 0.1356], ["Si", 0.875, 0.875, 0.1356], ["Si", 0.9949, 0.0057, 0.0888], ["Si", 0.2435, 0.2584, 0.0928], ["Si", 0.9995, 0.5071, 0.0909], ["Si", 0.2503, 0.7531, 0.0876], ["Si", 0.5004, 0.0007, 0.0906], ["Si", 0.7485, 0.251, 0.089], ["Si", 0.4983, 0.5085, 0.0899], ["Si", 0.7495, 0.7522, 0.0903], ["Si", 0.1328, 0.3934, 0.0465], ["Si", 0.3728, 0.1354, 0.0509], ["Si", 0.1251, 0.8852, 0.0434], ["Si", 0.3852, 0.6377, 0.0411], ["Si", 0.6299, 0.3887, 0.046], ["Si", 0.8725, 0.1328, 0.0406], ["Si", 0.6326, 0.8834, 0.0449], ["Si", 0.8809, 0.6359, 0.0447], ["Si", 0.0109, 0.2671, 0.0031], ["Si", 0.2238, 0.0462, 0.0041], ["Si", 0.9755, 0.7894, 0.9991], ["Si", 0.2786, 0.4947, 0.9974], ["Si", 0.4776, 0.2827, 0.0085], ["Si", 0.759, 0.9926, 0.9926], ["Si", 0.5189, 0.7623, 0.9961], ["Si", 0.7894, 0.4793, 0.0027], ["Hf", 0.0094, 0.9672, 0.7209], ["O", 0.415, 0.7761, 0.5599], ["O", 0.3363, 0.2037, 0.6302], ["Hf", 0.7153, 0.6464, 0.9094], ["O", 0.4798, 0.6409, 0.6411], ["O", 0.9768, 0.3442, 0.6658], ["O", 0.7895, 0.5206, 0.9495], ["O", 0.4976, 0.0228, 0.5082], ["O", 0.6551, 0.0071, 0.7507], ["Hf", 0.8427, 0.256, 0.6254], ["O", 0.052, 0.0139, 0.9022], ["O", 0.2061, 0.1404, 0.8526], ["Hf", 0.4975, 0.6623, 0.8133], ["Hf", 0.3025, 0.7677, 0.713], ["Hf", 0.1657, 0.2385, 0.6566], ["Hf", 0.4917, 0.9622, 0.7865], ["O", 0.2855, 0.3288, 0.894], ["O", 0.1987, 0.3573, 0.7213], ["O", 0.4288, 0.8245, 0.8232], ["Hf", 0.9147, 0.2664, 0.7342], ["Hf", 0.0123, 0.0993, 0.83], ["O", 0.5306, 0.2043, 0.9673], ["Hf", 0.3946, 0.3615, 0.5394], ["O", 0.4719, 0.0937, 0.8883], ["O", 0.868, 0.8898, 0.9822], ["O", 0.0487, 0.1565, 0.7087], ["O", 0.4757, 0.4545, 0.4944], ["O", 0.2642, 0.1145, 0.7011], ["O", 0.0295, 0.5093, 0.4988], ["O", 0.6089, 0.6941, 0.9604], ["O", 0.1481, 0.8005, 0.7479], ["O", 0.3467, 0.8342, 0.6535], ["O", 0.9275, 0.9044, 0.5957], ["Hf", 0.6899, 0.049, 0.6862], ["O", 0.5677, 0.2736, 0.8434], ["O", 0.2006, 0.7277, 0.4972], ["O", 0.8811, 0.3627, 0.9899], ["O", 0.8203, 0.7802, 0.8915], ["O", 0.7875, 0.7655, 0.4986], ["Hf", 0.0558, 0.7811, 0.6248], ["O", 0.4464, 0.4293, 0.6006], ["O", 0.6419, 0.5406, 0.7852], ["O", 0.1119, 0.1411, 0.9915], ["O", 0.7516, 0.2906, 0.8987], ["O", 0.0594, 0.3157, 0.9513], ["O", 0.6719, 0.9206, 0.5691], ["O", 0.2624, 0.4949, 0.5555], ["Hf", 0.3938, 0.0192, 0.6658], ["O", 0.3567, 0.8842, 0.4708], ["Hf", 0.0049, 0.0432, 0.5639], ["Hf", 0.0682, 0.4976, 0.6864], ["Hf", 0.3796, 0.2233, 0.8462], ["O", 0.6226, 0.6219, 0.4653], ["O", 0.0514, 0.2699, 0.7916], ["O", 0.0327, 0.7442, 0.9526], ["O", 0.6718, 0.1543, 0.6217], ["O", 0.3811, 0.1075, 0.7922], ["Hf", 0.3477, 0.9327, 0.5451], ["O", 0.7266, 0.6199, 0.6951], ["O", 0.7488, 0.4056, 0.6156], ["O", 0.6543, 0.7841, 0.7894], ["O", 0.841, 0.1493, 0.5671], ["Hf", 0.6847, 0.4172, 0.8333], ["O", 0.8885, 0.826, 0.755], ["O", 0.3756, 0.3804, 0.9903], ["Hf", 0.7627, 0.6691, 0.7554], ["O", 0.9725, 0.6898, 0.568], ["O", 0.8623, 0.3604, 0.4691], ["Hf", 0.6526, 0.1042, 0.5518], ["O", 0.4433, 0.8677, 0.9692], ["Hf", 0.0415, 0.7465, 0.7972], ["Hf", 0.9749, 0.449, 0.8103], ["O", 0.5175, 0.1435, 0.6864], ["O", 0.8895, 0.0877, 0.7707], ["O", 0.5934, 0.5792, 0.8673], ["O", 0.403, 0.9161, 0.7302], ["O", 0.2449, 0.5454, 0.9478], ["O", 0.8285, 0.0741, 0.853], ["O", 0.9027, 0.6209, 0.797], ["Hf", 0.2331, 0.5024, 0.8842], ["O", 0.1734, 0.9595, 0.5642], ["O", 0.68, 0.0265, 0.945], ["O", 0.4392, 0.994, 0.5977], ["O", 0.0587, 0.4664, 0.873], ["O", 0.5504, 0.4054, 0.6761], ["O", 0.9591, 0.4506, 0.7395], ["Hf", 0.1426, 0.1738, 0.9151], ["O", 0.195, 0.6806, 0.601], ["O", 0.5792, 0.9174, 0.6627], ["O", 0.2826, 0.2587, 0.5028], ["O", 0.6993, 0.179, 0.4926], ["Hf", 0.9078, 0.377, 0.9132], ["O", 0.7826, 0.2232, 0.6913], ["Hf", 0.8036, 0.7875, 0.5624], ["O", 0.8174, 0.3437, 0.7958], ["Hf", 0.6426, 0.5377, 0.6461], ["O", 0.3176, 0.332, 0.7949], ["O", 0.859, 0.9823, 0.6841], ["O", 0.1868, 0.4215, 0.6377], ["Hf", 0.2839, 0.4918, 0.7625], ["O", 0.6859, 0.6923, 0.5999], ["O", 0.1217, 0.1185, 0.4691], ["Hf", 0.9957, 0.8374, 0.8957], ["Hf", 0.5292, 0.8093, 0.6114], ["O", 0.1321, 0.5555, 0.7883], ["O", 0.4008, 0.6419, 0.7544], ["O", 0.2827, 0.0579, 0.9519], ["Hf", 0.6731, 0.1302, 0.8808], ["O", 0.1207, 0.0337, 0.7779], ["O", 0.9969, 0.6527, 0.6652], ["O", 0.6243, 0.9996, 0.8345], ["O", 0.1069, 0.9027, 0.6701], ["Hf", 0.3175, 0.5502, 0.6222], ["Hf", 0.5148, 0.269, 0.6343], ["Hf", 0.7805, 0.9544, 0.7992], ["O", 0.5214, 0.2359, 0.5625], ["Hf", 0.2151, 0.1853, 0.7599], ["O", 0.9565, 0.9835, 0.5025], ["Hf", 0.4699, 0.0396, 0.9492], ["Hf", 0.1255, 0.6132, 0.5388], ["O", 0.2445, 0.5878, 0.6944], ["O", 0.8313, 0.4961, 0.8654], ["O", 0.047, 0.1754, 0.6102], ["O", 0.1045, 0.7291, 0.8599], ["O", 0.964, 0.9008, 0.8285], ["O", 0.9928, 0.238, 0.8785], ["O", 0.3517, 0.5519, 0.8347]]}, "structure_after_r2scan": {"lattice_angstrom": [[10.88, 0.0, 0.0], [0.0, 10.88, 0.0], [0.0, 0.0, 30.08]], "sites_fractional": [["Si", 0.0134, 0.0182, 0.4522], ["Si", 0.2261, 0.2199, 0.4517], ["Si", 0.9705, 0.4601, 0.4515], ["Si", 0.2611, 0.7709, 0.4501], ["Si", 0.4755, 0.9782, 0.454], ["Si", 0.7643, 0.2568, 0.4506], ["Si", 0.524, 0.5164, 0.4498], ["Si", 0.7317, 0.7182, 0.4504], ["Si", 0.1226, 0.3672, 0.4077], ["Si", 0.3743, 0.1209, 0.4075], ["Si", 0.1186, 0.8748, 0.4067], ["Si", 0.3735, 0.6239, 0.4088], ["Si", 0.6255, 0.3705, 0.4063], ["Si", 0.8746, 0.1218, 0.4057], ["Si", 0.6246, 0.872, 0.4105], ["Si", 0.8749, 0.614, 0.407], ["Si", 0.9991, 0.2468, 0.3606], ["Si", 0.2479, 0.9978, 0.3614], ["Si", 0.9969, 0.7455, 0.3622], ["Si", 0.2474, 0.4983, 0.3632], ["Si", 0.498, 0.2479, 0.362], ["Si", 0.7467, 0.9969, 0.3626], ["Si", 0.4988, 0.7498, 0.3626], ["Si", 0.7481, 0.4963, 0.3605], ["Si", 0.125, 0.125, 0.3165], ["Si", 0.375, 0.375, 0.3165], ["Si", 0.125, 0.625, 0.3165], ["Si", 0.375, 0.875, 0.3165], ["Si", 0.625, 0.125, 0.3165], ["Si", 0.875, 0.375, 0.3165], ["Si", 0.625, 0.625, 0.3165], ["Si", 0.875, 0.875, 0.3165], ["Si", 0.0, 0.0, 0.2713], ["Si", 0.25, 0.25, 0.2713], ["Si", 0.0, 0.5, 0.2713], ["Si", 0.25, 0.75, 0.2713], ["Si", 0.5, 0.0, 0.2713], ["Si", 0.75, 0.25, 0.2713], ["Si", 0.5, 0.5, 0.2713], ["Si", 0.75, 0.75, 0.2713], ["Si", 0.125, 0.375, 0.2261], ["Si", 0.375, 0.125, 0.2261], ["Si", 0.125, 0.875, 0.2261], ["Si", 0.375, 0.625, 0.2261], ["Si", 0.625, 0.375, 0.2261], ["Si", 0.875, 0.125, 0.2261], ["Si", 0.625, 0.875, 0.2261], ["Si", 0.875, 0.625, 0.2261], ["Si", 0.0, 0.25, 0.1808], ["Si", 0.25, 0.0, 0.1808], ["Si", 0.0, 0.75, 0.1808], ["Si", 0.25, 0.5, 0.1808], ["Si", 0.5, 0.25, 0.1808], ["Si", 0.75, 0.0, 0.1808], ["Si", 0.5, 0.75, 0.1808], ["Si", 0.75, 0.5, 0.1808], ["Si", 0.125, 0.125, 0.1356], ["Si", 0.375, 0.375, 0.1356], ["Si", 0.125, 0.625, 0.1356], ["Si", 0.375, 0.875, 0.1356], ["Si", 0.625, 0.125, 0.1356], ["Si", 0.875, 0.375, 0.1356], ["Si", 0.625, 0.625, 0.1356], ["Si", 0.875, 0.875, 0.1356], ["Si", 0.9954, 0.0034, 0.0892], ["Si", 0.2454, 0.2556, 0.0925], ["Si", 0.0014, 0.5041, 0.0907], ["Si", 0.251, 0.7506, 0.0882], ["Si", 0.5016, 0.9984, 0.0905], ["Si", 0.7497, 0.248, 0.0893], ["Si", 0.4991, 0.5059, 0.0899], ["Si", 0.7512, 0.7489, 0.0907], ["Si", 0.1318, 0.3868, 0.046], ["Si", 0.3727, 0.1296, 0.0496], ["Si", 0.1239, 0.8794, 0.0441], ["Si", 0.3814, 0.6315, 0.0414], ["Si", 0.6278, 0.382, 0.0462], ["Si", 0.8709, 0.1265, 0.0406], ["Si", 0.6315, 0.8764, 0.0452], ["Si", 0.8782, 0.6286, 0.0442], ["Si", 0.01, 0.2595, 0.0033], ["Si", 0.2205, 0.0384, 0.0038], ["Si", 0.9749, 0.7815, 0.0002], ["Si", 0.2779, 0.4861, 0.9976], ["Si", 0.4784, 0.2769, 0.007], ["Si", 0.7588, 0.9819, 0.9934], ["Si", 0.5146, 0.7554, 0.9975], ["Si", 0.7865, 0.4693, 0.0026], ["Hf", 0.0102, 0.9369, 0.7242], ["O", 0.4154, 0.7658, 0.5567], ["O", 0.3288, 0.1661, 0.6322], ["Hf", 0.7028, 0.6316, 0.9105], ["O", 0.4809, 0.602, 0.6335], ["O", 0.976, 0.3145, 0.6691], ["O", 0.7797, 0.5059, 0.9489], ["O", 0.5012, 0.0183, 0.5061], ["O", 0.653, 0.9787, 0.7492], ["Hf", 0.8468, 0.2364, 0.6248], ["O", 0.0489, 0.9953, 0.9008], ["O", 0.2001, 0.1223, 0.8523], ["Hf", 0.4892, 0.6393, 0.8132], ["Hf", 0.2842, 0.7486, 0.7123], ["Hf", 0.1636, 0.2126, 0.6595], ["Hf", 0.4877, 0.936, 0.7865], ["O", 0.2772, 0.3083, 0.8946], ["O", 0.1953, 0.3335, 0.7229], ["O", 0.4241, 0.8017, 0.8242], ["Hf", 0.9103, 0.2361, 0.7349], ["Hf", 0.008, 0.0734, 0.8323], ["O", 0.5305, 0.2007, 0.9651], ["Hf", 0.3931, 0.3533, 0.5379], ["O", 0.4683, 0.0727, 0.8902], ["O", 0.8692, 0.8819, 0.9811], ["O", 0.0478, 0.1257, 0.7103], ["O", 0.4815, 0.4531, 0.4961], ["O", 0.2658, 0.0906, 0.7048], ["O", 0.0359, 0.5073, 0.4965], ["O", 0.5995, 0.6849, 0.9604], ["O", 0.137, 0.7771, 0.7529], ["O", 0.3562, 0.8019, 0.6536], ["O", 0.9344, 0.8882, 0.5946], ["Hf", 0.6942, 0.0173, 0.6853], ["O", 0.5618, 0.2507, 0.8436], ["O", 0.198, 0.7268, 0.4964], ["O", 0.8782, 0.3525, 0.9894], ["O", 0.8157, 0.7586, 0.8925], ["O", 0.7956, 0.756, 0.4967], ["Hf", 0.039, 0.7514, 0.6283], ["O", 0.4112, 0.3859, 0.6038], ["O", 0.632, 0.5162, 0.7849], ["O", 0.1055, 0.1296, 0.9906], ["O", 0.7452, 0.2699, 0.8987], ["O", 0.0554, 0.304, 0.9508], ["O", 0.6834, 0.9168, 0.5626], ["O", 0.2635, 0.4926, 0.5543], ["Hf", 0.3929, 0.9943, 0.6673], ["O", 0.3587, 0.8807, 0.4686], ["Hf", 0.0093, 0.0285, 0.5629], ["Hf", 0.0623, 0.4696, 0.689], ["Hf", 0.3758, 0.1997, 0.8477], ["O", 0.6234, 0.6212, 0.4641], ["O", 0.0443, 0.2428, 0.7924], ["O", 0.0347, 0.7327, 0.9545], ["O", 0.6752, 0.1386, 0.6186], ["O", 0.3787, 0.0825, 0.7942], ["Hf", 0.3572, 0.9285, 0.5439], ["O", 0.7199, 0.5974, 0.6953], ["O", 0.7757, 0.3971, 0.6132], ["O", 0.644, 0.7609, 0.7891], ["O", 0.8485, 0.1408, 0.5644], ["Hf", 0.6782, 0.394, 0.8336], ["O", 0.8812, 0.7993, 0.757], ["O", 0.3776, 0.3754, 0.9885], ["Hf", 0.7536, 0.6447, 0.7561], ["O", 0.9679, 0.6733, 0.5682], ["O", 0.8648, 0.361, 0.4671], ["Hf", 0.6623, 0.0978, 0.5488], ["O", 0.438, 0.8601, 0.9707], ["Hf", 0.0299, 0.7166, 0.8002], ["Hf", 0.9662, 0.4188, 0.8112], ["O", 0.5216, 0.1137, 0.6841], ["O", 0.8864, 0.0587, 0.7705], ["O", 0.5877, 0.5583, 0.8672], ["O", 0.395, 0.8894, 0.7305], ["O", 0.2407, 0.534, 0.9479], ["O", 0.8221, 0.0529, 0.8528], ["O", 0.8923, 0.5913, 0.7966], ["Hf", 0.2253, 0.4839, 0.8854], ["O", 0.1836, 0.9664, 0.5582], ["O", 0.6781, 0.0141, 0.9465], ["O", 0.4421, 0.9738, 0.5994], ["O", 0.0538, 0.4438, 0.873], ["O", 0.57, 0.3752, 0.6671], ["O", 0.9522, 0.4209, 0.7409], ["Hf", 0.1375, 0.161, 0.9153], ["O", 0.1842, 0.6659, 0.6038], ["O", 0.586, 0.8877, 0.6608], ["O", 0.2823, 0.2587, 0.4997], ["O", 0.7024, 0.1794, 0.4903], ["Hf", 0.8998, 0.3584, 0.9137], ["O", 0.7852, 0.1891, 0.69], ["Hf", 0.8018, 0.7778, 0.5607], ["O", 0.8074, 0.3164, 0.7956], ["Hf", 0.6568, 0.5176, 0.6423], ["O", 0.3143, 0.3086, 0.7964], ["O", 0.8654, 0.9456, 0.684], ["O", 0.1772, 0.3959, 0.6385], ["Hf", 0.2774, 0.4689, 0.765], ["O", 0.686, 0.6798, 0.5985], ["O", 0.1206, 0.1193, 0.465], ["Hf", 0.9913, 0.8181, 0.8973], ["Hf", 0.5181, 0.78, 0.6119], ["O", 0.1221, 0.5298, 0.7882], ["O", 0.3879, 0.6217, 0.7551], ["O", 0.2774, 0.0469, 0.9515], ["Hf", 0.6678, 0.1096, 0.8813], ["O", 0.1167, 0.0085, 0.7803], ["O", 0.9819, 0.6202, 0.6669], ["O", 0.6181, 0.9804, 0.8336], ["O", 0.1209, 0.8572, 0.6756], ["Hf", 0.3055, 0.5268, 0.6227], ["Hf", 0.5083, 0.2379, 0.6311], ["Hf", 0.7752, 0.9307, 0.7999], ["O", 0.522, 0.225, 0.5602], ["Hf", 0.2116, 0.16, 0.763], ["O", 0.9609, 0.9777, 0.5004], ["Hf", 0.4653, 0.0325, 0.9523], ["Hf", 0.1256, 0.6102, 0.5382], ["O", 0.2362, 0.5671, 0.694], ["O", 0.8268, 0.4697, 0.8643], ["O", 0.0437, 0.1505, 0.6133], ["O", 0.0957, 0.7026, 0.8626], ["O", 0.9569, 0.8758, 0.8299], ["O", 0.9844, 0.2183, 0.8791], ["O", 0.343, 0.5288, 0.835]]}, "definitions": "The barrier for holes is the channel's valence edge less the insulator's, and that for electrons is the insulator's conduction edge less the channel's. By our own rule, the glass's valence edge passes over one filled level for every 20 anions, which in oxides usually puts it 0.2 to 0.7 eV under the highest, and with nitrogen can put it further. Its conduction edge passes over up to as many empty levels that are spread over fewer than ten atoms.", "run_times": ["r²SCAN and HSE06 on the channel's crystal in our DFT code (8 atoms): 26 s on 16 vCPUs (Intel Xeon).", "melt, quench and vibrations of the glass with PET-MAD, 6 runs (99 atoms): 858 to 1,550 s each on 4 vCPUs (AMD EPYC, Intel Xeon).", "r²SCAN relaxation of the glass in our DFT code, 6 runs (99 atoms): 121 to 575 s each on 16 vCPUs (AMD EPYC, Intel Xeon).", "levels of the glass in our DFT code, once with HSE06 and twice with dielectric-dependent PBE0, 6 runs (99 atoms): 457 to 883 s each on 16 vCPUs (AMD EPYC, Intel Xeon).", "melt and quench of the insulator on the channel with PET-MAD, 10 runs (215 atoms): 598 to 1,640 s each on 16 vCPUs (AMD EPYC, Intel Xeon).", "r²SCAN relaxation of the stack in our DFT code, 10 runs (215 atoms): 132 to 196 s each on 16 vCPUs (AMD EPYC, Intel Xeon)."]}